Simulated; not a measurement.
{"formula": "Ca2(OH)2IBr", "space_group": "Cm", "property": "spin–orbit splittings at the band edges", "method": {"name": "r²SCAN with spin–orbit coupling", "program": "dft", "known_error": "In our tests on 11 semiconductors with no atom heavier than tellurium, r²SCAN's split-off energies were typically 5% under the measured ones (in Carrier and Wei, arXiv:cond-mat/0403409), while its gaps are usually too narrow, and its spin splittings have had only one test against measurement (Sakano et al., arXiv:1205.3005)."}, "notes": ["The bands, and so the gap, were made self-consistent with spin–orbit coupling, with no atom moved.", "The remaining notes are on the crystal's structure and ground state.", "The gap in r²SCAN is typically 20 to 30% too narrow, by our tests.", "With spin–orbit coupling a gap in r²SCAN is usually too narrow, so it needn't be nearer the real one than the gap without."], "caution": "The crystal's structure or ground state is in some doubt; see the notes after the results.", "values": {"r²SCAN_gap_without_the_coupling_eV": 4.44, "r²SCAN_gap_with_the_coupling_eV": 4.33, "valence_top_at": "Γ", "conduction_bottom_at": "Γ", "valence_spin_splitting_meV": 4, "valence_spin_splitting_coefficient_α_eV_Å": 0.1, "conduction_spin_splitting_meV": 0, "conduction_spin_splitting_coefficient_α_eV_Å": "under 0.05"}, "structure": {"cell": {"a": 12.087, "b": 4.051, "c": 6.929, "beta": 108.93}, "sites": [["Ca", "2a", 0, 0, 0], ["Ca", "2a", 0.441, 0, 0.5583], ["O", "2a", 0.5535, 0, 0.8974], ["O", "2a", 0.8806, 0, 0.657], ["H", "2a", 0.6372, 0, 0.9256], ["H", "2a", 0.7972, 0, 0.6321], ["I", "2a", 0.309, 0, 0.081], ["Br", "2a", 0.1039, 0, 0.4568]], "relaxed_in": "r²SCAN", "starting_structure": "a calculated one from the Open Quantum Materials Database"}, "ground_state": {"method": "r²SCAN", "program": "dft", "energy_above_hull_meV_per_atom": 6, "magnetic_order": "none"}, "notes_on_the_results": {"notes": ["Without the coupling, neither edge is a threefold level that lies clear of the other bands, so no split-off energy is given.", "Spins at the valence edge: the band's two branches lie 3.8 meV apart. The edge lies 0.046 Å⁻¹ from Γ, where time reversal makes them meet, and under 1 meV higher than the band there. Near Γ they part by 2αk, with a linear coefficient α of 0.10 eV Å along [0 1 0], under 0.05 along [3 0 1], and next to nothing at right angles to both. The edge was found in a direction in which α is under 0.05 eV Å. The spins mix Rashba's pattern with Dresselhaus's. Their component along any one axis makes up at most 89% of their squared length, with each direction of k weighted by its splitting squared. Rashba's pattern makes up 76% of the spins' squared length, with the same weights.", "Spins at the conduction edge: the band's two branches lie within 1 meV of each other. Near Γ they have no splitting that is linear in k, or one with a coefficient under 0.05 eV Å. The fit gives about 0.011, which is too small to be resolved here.", "The remaining notes are on the crystal's structure and ground state.", "The crystal's relaxation moved far from the starting structure."]}, "run_times": {"this_property": ["r²SCAN+SOC single point with band energies (8 atoms, 72 k-points, with a search for the band edges over many further k-points): 12 s on 16 vCPUs (AMD EPYC)."]}}